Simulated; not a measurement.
{"material": "Two layers of GaSe-type GaInS₂ (S–Ga–In–S from the bottom), parallel", "series": ["One layer on GaSe-type GaInS₂ (S–Ga–In–S from the bottom), parallel, on a common lattice: the upper layer changes", "GaSe-type GaInS₂ (S–Ga–In–S from the bottom) on one layer, parallel, on a common lattice: the lower layer changes"], "method": "Plane-wave PAW DFT in VASP, with static nuclei and a dipole correction, for a free-standing stack. It's relaxed in r²SCAN+rVV10 at 480 eV and 12×12 k-points, and again in each of rev-vdW-DF2, optB86b-vdW and LDA, on that method's own lattice. The lattice is the lone layer's. HSE06-D3(BJ) gives single points on the r²SCAN+rVV10 structures, at 350 eV and 9×9 k-points. Levels are generalised Kohn–Sham ones, on the mesh and the lines of symmetry, or for HSE06 on its mesh and at the main method's edges and valleys. Spin–orbit coupling is left out unless it's named, and starts with spin were tried in r²SCAN+rVV10. Each layer's type of structure is assumed, and it may never have been made in that form. The whole upper layer is shifted along the cell's long diagonal, and at each shift only its mean place in the plane is held. Each stacking keeps its symmetry, which in the hollows is threefold. Barriers and stresses are read from a Fourier series through those energies and slopes. Real bilayers switch by moving their walls, so the barrier gives no coercive field. The FFT grids are set by hand, so that compared runs share them, and VASP warns wherever one is under its accurate size.", "definitions": "In the eclipsed stacking the facing anions lie over each other, and the hollow ones are a third and two thirds of the cell's long diagonal from it. A stacking's letters are its planes' sites from the bottom, with capitals for the anions and a space between layers. Two layers are parallel if the sites run the same way from the first plane of each to its second. The binding energy is against the layers alone on the same lattice, per area of one interface, and a spacing is between the facing planes of atoms. The potential's step is the electrostatic potential in the vacuum above less that below, and so is positive where the dipole points up. An electron's vacuum level is that much higher below than above. The polarisation is the dipole per area, which is ε₀ times the step. The moved electrons are those that cross the middle of a gap as the layers are put together.", "known_errors": ["Against measurements, r²SCAN+rVV10's mean absolute error, as a share of their mean, is 16% for the steps of BN's and four dichalcogenides' parallel stacks of 2 to 6 layers (chiefly Wang et al., arXiv:2108.07659, and Cao et al., arXiv:2407.20303; 14 values, mostly too low; 18% in changes between like cases, with 13 of 16 the right way; mark met); 2.8% for a BN bilayer's steps up to 1.7 GPa (arXiv:2609.30491; 5 values, mostly too high; 13% in changes between like cases, with 10 of 10 the right way; mark met); 6% for the splittings at K between the layers of WSe₂ (2 values; 36% in changes between like cases, with 1 of 1 the right way; mark met); 7% for bilayers' shear modes (10 values, mostly too low; 29% in changes between like cases, with 4 of 4 the right way; mark met); 6% for their breathing modes (7 values, mostly too low; 48% in changes between like cases, with 5 of 5 the right way; mark met); 51% for a shear wall's width in WS₂ (Weston et al., arXiv:1911.12664, who don't define it; 1 value, too high; mark missed); 0.3% for hexagonal layers' lattice constants, against their bulk crystals' (11 values, mostly too high; 2.2% in changes between like cases, with 53 of 53 the right way; mark met); 1.6% for the distances between layers' middles, against their bulk crystals' (13 values, mostly too high; 3.4% in changes between like cases, with 67 of 67 the right way; mark met). The marks are our own, and were set beforehand.", "Barriers and binding energies weren't checked against measurements. In an early sample of these bilayers, the bridge's energy differs from the RPA's by 6% (40 cases, and 30% at worst) in r²SCAN+rVV10, and by 77% (40 cases, mostly above, and 124% at worst) in HSE06-D3(BJ). Neither the RPA nor HSE06-D3(BJ) has its own spacings, on which that energy depends steeply.", "The LDA has no long-range dispersion. Its binding energies in an early sample of bilayers differ from r²SCAN+rVV10's by 34% (144 cases, mostly below, and 50% at worst).", "In an early sample, Quantum ESPRESSO differs from VASP by 7% (47 cases, mostly below, and at worst −9.9 against +1.9 mV) in the step, and 11% (56 cases, mostly below, and 18% at worst) in the bridge's energy. Each such percentage is the sum of the differences' sizes over the sum of the values'. A later case can differ by more than the sample's worst.", "A Janus layer's own step differs between the codes through Quantum ESPRESSO's potentials, which were made for PBE. In one MoSSe layer its step is 11% under VASP's with PseudoDojo's and 5% over with SG15's, while harder potentials move VASP's by under 2%.", "Band edges and gaps weren't checked against measurements. These methods' gaps, HSE06's included, are usually under a free layer's quasiparticle gap."], "layers_from_the_bottom": [{"layer": "GaSe-type GaInS₂ (S–Ga–In–S from the bottom)", "structure": "of GaSe's type", "r²SCAN+rVV10": {"own_lattice_constant_A": 3.709, "strain_percent": 0.0, "size_of_its_own_step_V": 0.405}}], "symmetry": "The two hollow stackings aren't related by symmetry, so they can differ in energy, and their dipoles needn't be opposite.", "lattice_constant_A": {"r²SCAN+rVV10": 3.709, "rev-vdW-DF2": 3.734, "optB86b-vdW": 3.724, "LDA": 3.66}, "binding_energy_in_the_lower_hollow_meV_per_A2": {"r²SCAN+rVV10": 15.28, "LDA": 9.28}, "stackings": {"first hollow": {"sites": "AbbA BccB", "spacing_A": {"r²SCAN+rVV10": 3.088, "rev-vdW-DF2": 3.012, "optB86b-vdW": 3.018, "LDA": 2.888}, "potential's_step_mV": {"r²SCAN+rVV10": -787.7, "rev-vdW-DF2": -646.4, "optB86b-vdW": -680.5, "LDA": -749.4, "HSE06-D3(BJ)": -831.4}, "upward_force_left_on_the_upper_layer_eV_per_A_per_cell": {"HSE06-D3(BJ)": -0.068}, "electrons_moved_up_1e12_per_cm2": {"r²SCAN+rVV10": [-0.31]}, "shear_mode_of_rigid_layers_per_cm": {"r²SCAN+rVV10": 15.7, "rev-vdW-DF2": 15.9, "optB86b-vdW": 15.9, "LDA": 17.0}, "breathing_mode_of_rigid_layers_per_cm": {"r²SCAN+rVV10": 27.9, "rev-vdW-DF2": 28.2, "optB86b-vdW": 28.2, "LDA": 28.5}, "gap_eV": {"r²SCAN+rVV10": 1.867, "rev-vdW-DF2": 1.329, "rev-vdW-DF2 with spin–orbit coupling": 1.325, "optB86b-vdW": 1.402, "LDA": 1.463, "HSE06": 2.327}, "valence_and_conduction_edges_against_the_vacuum_above_eV": {"r²SCAN+rVV10": [-6.666, -4.799], "rev-vdW-DF2": [-6.542, -5.213], "rev-vdW-DF2 with spin–orbit coupling": [-6.535, -5.21], "optB86b-vdW": [-6.535, -5.133], "LDA": [-6.519, -5.056], "HSE06": [-6.98, -4.653]}, "their_places": {"r²SCAN+rVV10": ["0.21 of the way from Γ to K, with 24% and 76% on the layers from the bottom", "Γ, with 85% and 15% on the layers from the bottom"], "rev-vdW-DF2 with spin–orbit coupling": ["0.21 of the way from Γ to K, with 30% and 70% on the layers from the bottom", "Γ, with 75% and 25% on the layers from the bottom"], "HSE06": ["0.21 of the way from Γ to K, with 24% and 76% on the layers from the bottom", "Γ, with 86% and 14% on the layers from the bottom"]}}, "second hollow": {"sites": "AbbA CaaC", "energy_over_the_first_hollow_meV_per_cell": {"r²SCAN+rVV10": 3.12, "optB86b-vdW": 3.93, "LDA": 4.49, "HSE06-D3(BJ)": 4.14}, "spacing_A": {"r²SCAN+rVV10": 3.112, "rev-vdW-DF2": 3.038, "optB86b-vdW": 3.043, "LDA": 2.918}, "potential's_step_mV": {"r²SCAN+rVV10": -788.0, "rev-vdW-DF2": -634.4, "optB86b-vdW": -669.4, "LDA": -726.3, "HSE06-D3(BJ)": -836.7}, "upward_force_left_on_the_upper_layer_eV_per_A_per_cell": {"HSE06-D3(BJ)": -0.068}, "electrons_moved_up_1e12_per_cm2": {"r²SCAN+rVV10": [-0.91]}, "shear_mode_of_rigid_layers_per_cm": {"r²SCAN+rVV10": 14.8, "rev-vdW-DF2": 14.9, "optB86b-vdW": 14.9, "LDA": 15.7}, "breathing_mode_of_rigid_layers_per_cm": {"r²SCAN+rVV10": 27.9, "rev-vdW-DF2": 28.1, "optB86b-vdW": 28.1, "LDA": 28.3}, "gap_eV": {"r²SCAN+rVV10": 1.862, "rev-vdW-DF2": 1.328, "rev-vdW-DF2 with spin–orbit coupling": 1.324, "optB86b-vdW": 1.4, "LDA": 1.468, "HSE06": 2.318}, "valence_and_conduction_edges_against_the_vacuum_above_eV": {"r²SCAN+rVV10": [-6.671, -4.809], "rev-vdW-DF2": [-6.544, -5.216], "rev-vdW-DF2 with spin–orbit coupling": [-6.538, -5.213], "optB86b-vdW": [-6.537, -5.136], "LDA": [-6.52, -5.052], "HSE06": [-6.985, -4.667]}, "their_places": {"r²SCAN+rVV10": ["0.21 of the way from Γ to K, with 24% and 76% on the layers from the bottom", "Γ, with 85% and 15% on the layers from the bottom"], "rev-vdW-DF2 with spin–orbit coupling": ["0.21 of the way from Γ to K, with 29% and 71% on the layers from the bottom", "Γ, with 75% and 25% on the layers from the bottom"], "HSE06": ["0.21 of the way from Γ to K, with 22% and 78% on the layers from the bottom", "Γ, with 86% and 14% on the layers from the bottom"]}}, "bridge": {"sites": "midway between the hollows", "energy_over_the_first_hollow_meV_per_cell": {"r²SCAN+rVV10": 17.0, "LDA": 18.33, "HSE06-D3(BJ)": 23.86}, "spacing_A": {"r²SCAN+rVV10": 3.221, "LDA": 3.049}, "potential's_step_mV": {"r²SCAN+rVV10": -780.5, "LDA": -727.1, "HSE06-D3(BJ)": -827.2}, "upward_force_left_on_the_upper_layer_eV_per_A_per_cell": {"HSE06-D3(BJ)": -0.067}}, "eclipsed": {"sites": "AbbA AbbA", "energy_over_the_first_hollow_meV_per_cell": {"r²SCAN+rVV10": 73.25, "optB86b-vdW": 76.8, "LDA": 63.89, "HSE06-D3(BJ)": 106.37}, "spacing_A": {"r²SCAN+rVV10": 3.777, "rev-vdW-DF2": 3.698, "optB86b-vdW": 3.688, "LDA": 3.645}, "potential's_step_mV": {"r²SCAN+rVV10": -765.7, "rev-vdW-DF2": -611.5, "optB86b-vdW": -645.5, "LDA": -710.4, "HSE06-D3(BJ)": -812.1}, "upward_force_left_on_the_upper_layer_eV_per_A_per_cell": {"HSE06-D3(BJ)": -0.064}}}, "sliding_between_the_hollows": {"change_in_the_step_from_the_first_to_the_second_mV": {"r²SCAN+rVV10": -0.2, "rev-vdW-DF2": 12.0, "optB86b-vdW": 11.1, "LDA": 23.1, "HSE06-D3(BJ)": -5.4}, "half_the_change_in_polarisation_pC_per_m": {"r²SCAN+rVV10": 0.001, "rev-vdW-DF2": 0.053, "optB86b-vdW": 0.049, "LDA": 0.102, "HSE06-D3(BJ)": 0.024}, "methods_agree_on_that_change's_sign": "no", "methods_agree_on_the_lower_hollow": "yes", "barrier_from_the_lower_hollow_meV_per_cell": {"r²SCAN+rVV10": 17.02, "LDA": 18.38}, "barrier_from_the_lower_hollow_meV_per_A2": {"r²SCAN+rVV10": 1.429, "LDA": 1.584}, "barrier_from_the_higher_hollow_meV_per_cell": {"r²SCAN+rVV10": 13.9, "LDA": 13.88}, "largest_shear_stress_out_of_the_lower_hollow_MPa": {"r²SCAN+rVV10": 330.0, "optB86b-vdW": 342.0, "LDA": 372.0}}, "r²SCAN+rVV10_along_the_long_diagonal": {"shift_from_the_eclipsed_stacking_A": [0.0, 1.071, 2.142, 2.677, 3.212, 3.748, 4.283, 5.354], "energy_meV_per_cell": [73.25, 46.73, 0.0, 9.34, 17.0, 11.24, 3.12, 47.15], "spacing_A": [3.777, 3.489, 3.088, 3.158, 3.221, 3.173, 3.112, 3.489], "potential's_step_mV": [-765.7, -770.0, -787.7, -782.6, -780.5, -783.9, -788.0, -771.5]}, "r²SCAN+rVV10_structure_in_the_first_hollow": {"cell_A": [[3.2124, -1.8547, 0.0], [3.2124, 1.8547, 0.0], [0.0, 0.0, 28.0]], "fractional_positions": {"S": "0.0000 0.0000 0.2697; 0.0000 0.0000 0.4449; 0.3333 0.3333 0.5552; 0.3333 0.3333 0.7303", "Ga": "0.3333 0.3333 0.3062; 0.6667 0.6667 0.5916", "In": "0.3333 0.3333 0.3998; 0.6667 0.6667 0.6851"}}, "run_times": ["r²SCAN+rVV10 relaxation in VASP, 3 runs (4 atoms): 318 to 598 s each on 8 vCPUs (AMD EPYC, Intel Xeon).", "r²SCAN+rVV10 relaxation in VASP, 3 runs (8 atoms): 677 to 973 s each on 16 vCPUs (AMD EPYC, Intel Xeon).", "r²SCAN+rVV10 relaxation in VASP, 6 runs (8 atoms): 486 to 1,282 s each on 32 vCPUs (AMD EPYC, Intel Xeon).", "r²SCAN+rVV10 single point and bands in VASP, 2 runs (8 atoms): 262 to 387 s each on 32 vCPUs (AMD EPYC, Intel Xeon).", "r²SCAN+rVV10 single points in VASP, 2 runs (8 atoms): 900 to 1,207 s each on 16 vCPUs (AMD EPYC).", "rev-vdW-DF2 relaxation in VASP, 5 runs (4 to 8 atoms): 107 to 552 s each on 8 vCPUs (AMD EPYC).", "rev-vdW-DF2 relaxation in VASP, 5 runs (8 atoms): 274 to 543 s each on 16 vCPUs (AMD EPYC).", "rev-vdW-DF2 single point and bands in VASP, 2 runs (8 atoms): 193 to 347 s each on 16 vCPUs (AMD EPYC, Intel Xeon).", "rev-vdW-DF2 single point and bands with spin–orbit coupling in VASP, 2 runs (8 atoms): 610 to 629 s each on 32 vCPUs (Intel Xeon).", "rev-vdW-DF2 single points in VASP, 2 runs (8 atoms): 559 to 822 s each on 8 vCPUs (AMD EPYC, Intel Xeon).", "optB86b-vdW relaxation in VASP, 5 runs (4 to 8 atoms): 60 to 341 s each on 8 vCPUs (AMD EPYC, Intel Xeon).", "optB86b-vdW relaxation in VASP, 5 runs (8 atoms): 396 to 611 s each on 16 vCPUs (AMD EPYC).", "optB86b-vdW single point and bands in VASP, 2 runs (8 atoms): 182 to 241 s each on 16 vCPUs (AMD EPYC).", "optB86b-vdW single points in VASP, 2 runs (8 atoms): 796 to 846 s each on 8 vCPUs (AMD EPYC, Intel Xeon).", "LDA relaxation in VASP, 5 runs (4 to 8 atoms): 72 to 451 s each on 8 vCPUs (AMD EPYC).", "LDA relaxation in VASP, 5 runs (8 atoms): 168 to 532 s each on 16 vCPUs (AMD EPYC, Intel Xeon).", "LDA single point and bands in VASP, 2 runs (8 atoms): 133 to 198 s each on 16 vCPUs (AMD EPYC).", "LDA single points in VASP, 2 runs (8 atoms): 446 to 1,089 s each on 8 vCPUs (AMD EPYC).", "HSE06-D3(BJ) single point in VASP, 4 runs (8 atoms): 1,270 to 3,123 s each on 32 vCPUs (AMD EPYC, Intel Xeon).", "r²SCAN+rVV10 single points with spin in VASP, 2 runs (8 atoms): 1,092 to 1,195 s each on 16 vCPUs (AMD EPYC, Intel Xeon).", "r²SCAN+rVV10 single points of the layers, together and alone, in VASP, 2 runs (8 atoms): 319 to 421 s each on 16 vCPUs (AMD EPYC)."]}